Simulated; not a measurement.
{"formula": "CuPN2", "space_group": "I-42d", "property": "core-level shift in X-ray photoemission", "of": {"line": "P 2p", "reference": "CoP, in space group 62"}, "method": {"name": "r²SCAN without spin–orbit coupling, with a core electron taken out of one atom in a supercell of 64 atoms, and the valence electrons relaxed (ΔSCF). Our own script subtracts the reference crystal's result", "program": "VASP 6.6.1, with our DFT code and pydefect 0.10.1 for a charged supercell's images", "known_error": "In our tests on 31 lines of mostly covalent crystals with a gap and no oxygen or halogen, it missed the measured shifts by 0.3 eV on average, usually too high, and by about 0.9 in diamond, AlN and ZnS, while in ionic oxides most shifts were about 1 eV too high."}, "notes": ["The hole leaves the supercell charged. The screening part includes a correction of +0.40 eV for its periodic images, with the electrons' permittivity of 6.0 to 6.1 that our DFT code gives in r²SCAN.", "Counted from the valence band's top, as the known error's measurements of such crystals are too, a shift tells as much of that top as of the atom's charge. Counted from the Fermi level, as most spectra are, the line would lie higher by up to that top's real distance from the conduction band. The top is r²SCAN's, whose error differs between kinds of state, so a small shift between two crystals with unlike tops may be the functional's.", "A positive shift is a higher binding energy than the reference's. The initial-state part is from the level's depth in the ground state, and the screening part is positive where the hole is screened less well than in the reference. Satellites, vibrations and surfaces are left out.", "The level's depth is from the crystal's own cell, and the screening part from two runs of the supercell with the same settings, with the hole and without. There the hole's atom is a species of its own, and the others may have softer PAW files.", "The reference was calculated at its measured structure.", "The remaining notes are on the crystal's structure and ground state.", "The gap in r²SCAN is typically 20 to 30% too narrow, by our tests."], "structure": {"cell": {"a": 4.461, "c": 7.692}, "sites": [["Cu", "4a", 0, 0, 0], ["P", "4b", 0, 0, 0.5], ["N", "8d", 0.3341, 0.25, 0.125]], "relaxed_in": "r²SCAN", "starting_structure": "a calculated one from the Materials Project"}, "values": {"binding_energy_from_the_valence_band_top_eV": 132.95, "binding_energy_shift_eV": 3.45, "initial_state_part_eV": 1.93, "screening_part_eV": 1.52, "counted_from": "the valence band's top", "reference_counted_from": "the Fermi level"}, "ground_state": {"method": "r²SCAN", "program": "our DFT code", "energy_above_hull_meV_per_atom": 16, "magnetic_order": "none"}, "run_times": {"this_property": ["Our DFT code, r²SCAN DFPT permittivity and Born charges with their ground state (8 atoms, 245 k-points, 480-point k-mesh for the field's response in a reduced basis): 8.4 min on 4 vCPUs (AMD EPYC).", "pydefect, image-charge correction: 2 s on 4 vCPUs (AMD EPYC).", "Its runs, timed or not, include those on its reference."]}}